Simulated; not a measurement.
{"formula": "MoCo2Rh", "space_group": "Amm2", "property": "electric field gradients and quadrupole couplings", "method": {"name": "r²SCAN", "program": "dft", "known_error": "In our tests on 74 crystals, none a known magnet or with a U, 83 quadrupole couplings lay typically 10% from the measured ones, but small ones can be far off, and in four salts with nearly degenerate d orbitals Fe's Mössbauer splittings were mostly 1.6 to 3 times too large."}, "notes": ["The gradients are for atoms at rest. Vzz is the tensor's principal value of largest size. A coupling is the size of eQVzz/h, for the isotope's tabulated quadrupole moment Q (Stone, IAEA, INDC(NDS)-0833, 2021). A site's number counts its element's sites in the structure's order.", "The gradients are those of the magnetic state, whose order, uneven filling of the orbitals or slight distortion can give a site a gradient or an asymmetry that the structure's symmetry forbids. Where it makes a site's atoms differ, the largest is given. An NQR line leaves out the hyperfine field of that order, which would split it.", "The remaining notes are on the crystal's structure and ground state.", "r²SCAN puts the magnetic metals Cr, Fe and Co too low in energy beside many of their compounds, so one that has been made can seem unstable, most of all where that element is among its competing phases.", "r²SCAN can give a metal moments that are too large, or that the real one lacks, and can choose the wrong order."], "caution": "Some of these results are doubtful; see the notes after them.", "structure": {"cell": {"a": 4.219, "b": 5.257, "c": 9.071}, "sites": [["Mo", "2a", 0, 0, 0], ["Mo", "2b", 0.5, 0, 0.3422], ["Co", "2a", 0, 0, 0.5082], ["Co", "2b", 0.5, 0, 0.838], ["Co", "4d", 0, 0.2469, 0.7603], ["Rh", "4e", 0.5, 0.2454, 0.5931]], "relaxed_in": "r²SCAN", "starting_structure": "a calculated one from the Open Quantum Materials Database"}, "values": {"sites": {"Mo1": {"Vzz_1e21_V_per_m2": -4.57, "asymmetry": 0.67, "isotope": "95Mo", "quadrupole_coupling_size_MHz": 2.43, "highest_NQR_line_MHz": 0.679}, "Mo2": {"Vzz_1e21_V_per_m2": -1.92, "asymmetry": 0.74, "isotope": "95Mo", "quadrupole_coupling_size_MHz": 1.02, "highest_NQR_line_MHz": 0.282}, "Co1": {"Vzz_1e21_V_per_m2": 2.56, "asymmetry": 0.11, "Vzz_axis": "along b (towards a neighbouring Mo)", "isotope": "59Co", "quadrupole_coupling_size_MHz": 26.0, "highest_NQR_line_MHz": 5.56}, "Co2": {"Vzz_1e21_V_per_m2": 0.95, "asymmetry": 0.98, "isotope": "59Co", "quadrupole_coupling_size_MHz": 9.6, "highest_NQR_line_MHz": 1.84}, "Co3": {"Vzz_1e21_V_per_m2": 3.32, "asymmetry": 0.84, "Vzz_axis": "towards a neighbouring Mo", "isotope": "59Co", "quadrupole_coupling_size_MHz": 33.7, "highest_NQR_line_MHz": 6.69}, "Rh": {"Vzz_1e21_V_per_m2": 3.16, "asymmetry": 0.75}}}, "ground_state": {"method": "r²SCAN", "program": "dft", "energy_above_hull_meV_per_atom": 94, "magnetic_order": "antiferromagnetic"}, "notes_on_the_results": {"notes": ["By Löwdin's projections, Co1's d orbitals hold 7.76 electrons, and dxy + dx²−y² − (dxz + dyz)/2 − dz² is +0.07, with z along the axis of Vzz; Co2's d orbitals hold 7.75 electrons, and dxy + dx²−y² − (dxz + dyz)/2 − dz² is +0.04, with z along the axis of Vzz; Co3's d orbitals hold 7.74 electrons, and dxy + dx²−y² − (dxz + dyz)/2 − dz² is +0.08, with z along the axis of Vzz. These counts move charge from anions to cations, so they compare only between sites with like neighbours, and to about 0.03 electron. A positive imbalance makes Vzz more positive, but uneven p orbitals, which aren't counted, often outweigh it.", "At Mo1, Mo2 and Rh, a coarser mesh of k-points may change the gradient by up to a quarter, or by 0.04 × 10²¹ V/m² where it is small.", "Where the asymmetry is near 1, Vzz's sign and axis say little."]}, "run_times": {"this_property": ["r²SCAN single point with electric field gradients, 2 runs (16 atoms, spin-polarised): 98 s (432 k-points) and 3.0 min (936 k-points) on 16 vCPUs (Intel Xeon).", "r²SCAN single point (16 atoms, 432 k-points, spin-polarised): 2.3 min on 16 vCPUs (Intel Xeon).", "Together these used 1.8 vCPU-hours."]}}